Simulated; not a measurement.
{"formula": "Ni7As2Te", "space_group": "I4/mmm", "property": "Bader charges", "method": {"name": "r²SCAN, with Bader's analysis of the density", "program": "our DFT code", "known_error": "In our tests on over 100 crystals, our DFT code's and VASP's mean charges of an element differed by 0.01 e in the median, and by about 0.3 e at most, in perchlorates, where our DFT code's match a calculation with all the electrons."}, "notes": ["Sites are numbered by element in the order of the structure's list, and are given only where an element's atoms differ by 0.05 e or more.", "A Bader charge is not an oxidation state: in a salt it's usually smaller, and in an alloy it also counts how the atoms share the space.", "Our own script averages the atoms' charges, and gives any maximum of the density on a bond between two like atoms of a non-metal or metalloid to those atoms.", "Electrons between the atoms, as in an electride, count as an atom's unless the density has a maximum there.", "The values leave out spin–orbit coupling."], "structure": {"cell": {"a": 3.83, "c": 17.787}, "sites": [["Ni", "2a", 0, 0, 0], ["Ni", "4d", 0, 0.5, 0.25], ["Ni", "8g", 0, 0.5, 0.0995], ["As", "4e", 0, 0, 0.1733], ["Te", "2b", 0, 0, 0.5]], "relaxed_in": "r²SCAN", "starting_structure": "a calculated one from the Alexandria database"}, "values": {"mean_charges_e": {"Ni": 0.09, "As": -0.28, "Te": -0.04}, "charges_of_unlike_sites_e": {"Ni1": 0.02, "Ni2": 0.16, "Ni3": 0.06}, "mean_basin_volumes_Å3": {"Ni": 11.6, "As": 15.2, "Te": 18.5}}, "ground_state": {"method": "r²SCAN", "program": "our DFT code", "energy_above_hull_meV_per_atom": 87, "magnetic_order": "none"}, "run_times": {"this_property": ["Our DFT code, r²SCAN single point with Bader charges (10 atoms, 675 k-points): 50 s on 4 vCPUs (Intel Xeon)."]}}